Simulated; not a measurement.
{"formula": "LaV2Al20", "space_group": "Fd-3m", "property": "relaxed structure and ground state", "method": {"name": "revPBE", "program": "dft", "in_general": "The crystal is relaxed with density functional theory in a plane-wave PAW code, using revPBE, a GGA functional, with spin. DFT starts from a learned potential's guess (PET-MAD or PET-OMat) where that lies near the starting structure, and from the starting structure too where the guess goes far. A few collinear magnetic orders are tried wherever a moment survives, and the relaxation keeps the starting symmetry unless such an order lowers it. All this is at 0 K, for perfectly ordered crystals, without zero-point energy, spin–orbit coupling, a Hubbard U or long-range dispersion forces."}, "structure": {"origin_choice": 2, "cell": {"a": 14.67}, "sites": [["La", "8a", 0.125, 0.125, 0.125], ["V", "16d", 0.5, 0.5, 0.5], ["Al", "16c", 0, 0, 0], ["Al", "48f", 0.4871, 0.125, 0.125], ["Al", "96g", 0.0586, 0.0586, 0.3263]], "relaxed_in": "revPBE", "starting_structure": "a measured one from the Crystallography Open Database", "before_relaxation": {"space_group": "Fd-3m", "origin_choice": 2, "cell": {"a": 14.623}, "sites": [["La", "8a", 0.125, 0.125, 0.125], ["V", "16d", 0.5, 0.5, 0.5], ["Al", "16c", 0, 0, 0], ["Al", "48f", 0.4871, 0.125, 0.125], ["Al", "96g", 0.0586, 0.0586, 0.3264]]}}, "values": {"volume_Å3_per_atom": 17.16, "density_g_per_cm3": 3.28, "formation_energy_eV_per_atom": -0.209, "band_gap_eV": 0.0, "magnetic_order": "none"}, "measured": ["Measured at 293 K: a = 14.623 Å (Kangas et al., Journal of Solid State Chemistry, 2012; COD 1562867). The relaxed volume is 1.0% larger. In the measured cell, the relaxed fractional coordinates put every atom within 0.01 Å of its measured place."], "notes_on_the_results": {"notes": ["Relaxed LaV₂Al₂₀: space group Fd-3m, 46 atoms in the primitive cell, 17.16 Å³ per atom, 3.28 g/cm³", "Neighbours: La has 16 Al (4 at 3.18 and 12 at 3.26 Å). V has 12 Al (6 at 2.60 and 6 at 2.82 Å) [icosahedron]. Al1 has 12 Al at 3.14 Å and 2 La at 3.18 Å. Al2 has 2 V at 2.60 Å and 10 Al (2 at 2.73 and 8 at 2.86 Å). Al3 has 10 Al at 2.73 to 3.14 Å, 1 V at 2.82 Å and 1 La at 3.26 Å.", "Formation energy: −0.209 eV per atom, from double hcp La (space group P6_3/mmc), bcc V (space group Im-3m) and fcc Al (space group Fm-3m).", "Magnetism: no moments. No lower state came from starting with parallel or opposed spins.", "Band gap (revPBE): none, so it is a metal. The density of states at the Fermi level, averaged over about 0.1 eV, is 0.36 per eV per atom."]}, "run_times": {"this_calculation": ["The learned potential PET-OMat, first guess at the structure, which DFT may not use (46 atoms): 14 s on 4 vCPUs (AMD EPYC).", "revPBE single point, 2 runs (46 atoms): 8 s (4×4×4 k-mesh, light settings) and 19 s (16 k-points, spin-polarised) on 4 vCPUs (AMD EPYC).", "revPBE single point, 5 runs: from 7 s (46 atoms, 5×5×5 k-mesh) to 22 s (92 atoms, 32 k-points, spin-polarised, light settings) on 16 vCPUs, summing to 61 s.", "revPBE relaxation (46 atoms, 4×4×4 k-mesh, 5 steps): 11 s on 16 vCPUs (AMD EPYC).", "revPBE single point with band energies (46 atoms, 4×4×4 k-mesh, bands at 32 k-points): 30 s on 16 vCPUs (Intel Xeon).", "Together these used 30 vCPU-minutes."]}}